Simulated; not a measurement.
{"formula": "Hg3CdS4", "space_group": "I-42m", "property": "point defect", "of": {"defect": "Cd on Hg's site", "site": ["Hg", "4d", 0, 0.5, 0.25]}, "method": {"name": "r²SCAN+rVV10 supercell at one k-point, searched from several starting structures in PBEsol, corrected for its size, and set against HSE06's band edges", "program": "VASP 6.6.1, with our DFT code for the band edges and the permittivity, and pydefect 0.10.1 for the correction", "known_error": "This sort of defect wasn't checked systematically, but donors' levels deeper than 0.1 eV were 0.4 eV from measured ones on average, and anion vacancies' 0.6 eV; formation energies were 0.5 eV off for Schottky and Frenkel pairs, nearly all in halides, and a like calculation of neutral oxygen vacancies was 0.8 eV off."}, "notes": ["Charges from +2 to −2 were calculated, in a supercell of 48 atoms whose images lie 11.0 Å apart. There, at one mean-value k-point, away from Γ, VASP relaxed 15 defect structures with PBEsol, and then, with r²SCAN+rVV10, the best at each charge that the defect held. A relaxation stops, often at its first step in the second functional, once it is predicted to gain under 4 meV more in the first or 8 meV in the second, and that gain is counted. One that runs out of steps may have up to 50 meV left. The size correction (after Kumagai and Oba) uses a static permittivity of 18.3 to 18.4 by axis, from our DFT code's perturbation theory with r²SCAN. That functional gives this crystal a direct gap of only 0.24 eV, so the permittivity is a rough one, from a coarse k-mesh that avoids the points of high symmetry. Of two sites it is on the one that is lowest at a charge of 0, by 0.00 eV in PBEsol. Its other charges were started only there, and on another site its levels may differ.", "An electron that might trap itself beside it wasn't sought. Only the nearest neighbours are listed, so longer bonds may be left out.", "The remaining notes are on the crystal's structure and ground state.", "The ground state's two gaps alone don't show whether spin–orbit coupling has inverted the bands."], "caution": "Some of these results are doubtful; see the notes after them.", "values": {"host_band_gap_eV": 0.82, "stable_charges": [0], "transition_levels": [], "formation_energy_with_fermi_level_at_valence_band_top_eV": {"+2": 0.37, "0": -0.07}, "formation_energy_with_fermi_level_in_mid_gap_eV": -0.07, "growth_for_these_energies": {"favours_the_defect": "most", "chemical_potentials_from_elements_at_0_K_eV": {"Cd": -1.57, "Hg": -0.48}, "in_equilibrium_with": ["the phases into which the crystal would decompose, in its place", "solid CdS from the Materials Project"]}}, "structure": {"cell": {"a": 5.883, "c": 11.767}, "sites": [["Hg", "2a", 0, 0, 0], ["Hg", "4d", 0, 0.5, 0.25], ["Cd", "2b", 0, 0, 0.5], ["S", "8i", 0.2484, 0.2484, 0.3758]], "relaxed_in": "r²SCAN+rVV10", "starting_structure": "a calculated one from the Alexandria database"}, "ground_state": {"method": "r²SCAN+rVV10", "program": "our DFT code", "energy_above_hull_meV_per_atom": 35, "magnetic_order": "none"}, "notes_on_the_results": {"notes": ["Aligned by the mean electrostatic potential, HSE06's valence-band top lies 0.33 eV below r²SCAN+rVV10's, and its conduction-band bottom 0.30 eV above r²SCAN+rVV10's, whose gap is 0.19 eV with the supercell's settings. These values leave out spin–orbit coupling, which narrows the ground state's gap by 0.05 eV. Unless it is said below, a deep level stays put while those edges move, so its depth changes by that edge's shift.", "The defect is neutral at every Fermi level, with no level in the gap. No positive state was found to be stable in the gap (though the crossing (+2/0) lies only 0.22 eV inside the valence band).", "At a charge of 0, it has 4 S at 2.53 Å, where Hg had 4 S at 2.55 Å.", "At a charge of +2 it or the atoms near it can rearrange, but the best such structure that was found misses being stable by 0.44 eV where it comes nearest: it has 4 S at 2.42 to 2.66 Å, where Hg had 4 S at 2.55 Å, and lies 0.7 Å off the site, and 2 S atoms have moved 1.0 to 1.1 Å off their sites.", "These energies put the crystal 35 meV per atom above its competing phases of other formulas, so it is taken as level with them, which narrows the chemical potentials' range or fixes them.", "When neutral it costs about nothing, so it mixes freely with the host.", "The remaining notes are on the crystal's structure and ground state.", "In r²SCAN+rVV10, a gap as narrow as this crystal's is often half the real one, or less."]}, "run_times": {"this_property": ["Our DFT code, r²SCAN single point, 2 runs (8 atoms): 7 s (200 k-points) and 10 s (75 k-points) on 4 vCPUs.", "Our DFT code, r²SCAN single point with band energies, 3 runs (8 atoms): from 7 s (147 k-points, bands at 3 k-points) to 22 s (147 k-points, bands at 70 k-points) on 4 vCPUs, summing to 37 s.", "Our DFT code, HSE06 single point (8 atoms, 75 k-points): 35 s on 16 vCPUs (AMD EPYC).", "Our DFT code, HSE06 single point with band energies (8 atoms, 75 k-points, bands at 3 k-points): 58 s on 16 vCPUs (AMD EPYC).", "Our DFT code, r²SCAN DFPT permittivity and Born charges with their ground state (8 atoms, 75 k-points): 9.1 min on 4 vCPUs (AMD EPYC).", "Our DFT code, r²SCAN DFPT Γ-point phonons with their ground state (8 atoms, 75 k-points): 7.1 min on 16 vCPUs (AMD EPYC).", "pydefect, finite-size charge corrections, 13 runs: 2 to 3 s each on 4 vCPUs, summing to 28 s.", "Its runs, timed or not, include those on the perfect crystal, and any on an element, but not those behind its hull of competing phases."]}}